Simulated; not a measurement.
{"formula": "Ga2S3", "space_group": "Cc", "property": "the optical frequencies, with the atoms that move in each", "method": {"name": "lattice dynamics at Γ, starting from the crystal as relaxed in LDA", "program": "our DFT code", "run_in": "LDA", "as_run": ["Our DFT code calculated the vibrations at Γ by perturbation theory in LDA, for the relaxed crystal."], "in_general": "The harmonic frequencies at the zone centre of the primitive cell are calculated in the ground state's own method and magnetic order, for a metal or an insulator. They leave out the longitudinal shift, anharmonicity and the rest of the zone, so they can't show that a crystal is stable. Against 15 or more crystals' measurements, r²SCAN's and HSE06's highest frequency was typically 2 or 3% off, more if soft. Our DFT code gives the force constants, or VASP the forces on displaced atoms, from which our own scripts take them. The scripts impose the crystal's symmetry and the acoustic sum rule, and find the modes."}, "notes": ["Our DFT code calculated the vibrations at Γ by perturbation theory in LDA, for the relaxed crystal."], "structure": {"cell": {"a": 10.929, "b": 6.293, "c": 6.935, "beta": 121.04}, "sites": [["Ga", "4a", 0, 0.0684, 0], ["Ga", "4a", 0.1589, 0.4038, 0.4919], ["S", "4a", 0.0221, 0.4196, 0.1067], ["S", "4a", 0.2092, 0.0833, 0.6352], ["S", "4a", 0.362, 0.3986, 0.1134]], "relaxed_in": "LDA", "starting_structure": "a measured one from the Crystallography Open Database"}, "values": {"lowest_optical_vibration_at_Γ_in_cm⁻¹": 68, "highest_vibration_at_Γ_without_the_longitudinal_shift_in_cm⁻¹": 398}, "notes_on_the_results": {"notes": ["Optical vibrations at Γ in cm⁻¹, each with the element that has the largest share of its kinetic energy: 68 (52% Ga), 79 (63% Ga), 83 (65% S), 97 (67% Ga), 111 (61% S), 113 (76% Ga), 137 (58% Ga), 143 (67% Ga), 143 (53% Ga), 153 (65% Ga), 171 (51% Ga), 237 (88% S), 270 (52% Ga), 284 (56% S), 292 (58% S), 307 (71% S), 322 (79% S), 328 (83% S), 331 (78% S), 333 (81% S), 343 (93% S), 345 (86% S), 347 (94% S), 386 (69% S), 386 (66% S), 398 (76% S), 398 (77% S). In a polar crystal these are the transverse frequencies.", "Each element's frequency in cm⁻¹, if one of its atoms moved in every primitive cell, all in step, with the other atoms held, as a root mean square over sites and directions: Ga 209 and S 282. The root mean square of all the frequencies at Γ, with the three acoustic ones as zero, is 255 cm⁻¹."]}, "run_times": {"this_calculation": ["Our DFT code, LDA DFPT Γ-point phonons with their ground state (10 atoms, 72 k-points): 19 s on 16 vCPUs (AMD EPYC)."]}}